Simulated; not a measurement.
{"formula": "ThIrAl", "space_group": "P-62m", "property": "surface energy and work function", "of": {"face": "(1 0 -1 0)", "termination": "Th, with Ir at 0.54 Å beneath it as cut"}, "method": {"name": "r²SCAN on a slab", "program": "dft", "known_error": "In our r²SCAN tests, work functions were 0.2 eV too low on average and up to 0.7 (37 faces of 16 crystals), and five elements' mean surface energies within 21% of measurement; compounds' are untested."}, "notes": ["The surface stress is rough: in our test on one face of a metal, it went from 0.8 to 1.9 N/m with the mesh and the thickness.", "The cut breaks 13.4 Th–Al (3.28 Å), 13.4 Th–Ir (2.99 Å), 13.4 Th–Th (3.73 Å) and 6.7 Ir–Al (2.86 Å) bonds per nm², for the two new faces together.", "The slab is bare and stoichiometric. A learned potential (PET-OMat) chose its cut and starting positions, from which r²SCAN relaxed it. A reconstruction may have been missed, and no other thickness was tried.", "The values leave out spin–orbit coupling."], "caution": "The crystal's structure or ground state is in some doubt; see the notes after the results.", "values": {"surface_energy_J_per_m2": 1.6, "work_function_eV": 2.87, "tensile_surface_stress_averaged_over_directions_N_per_m": 1.7, "outer_atoms_move_out_from_slab_middle_A": {"Th": -0.16}}, "structure": {"cell": {"a": 7.183, "c": 4.159}, "sites": [["Th", "3f", 0.4206, 0, 0], ["Ir", "1a", 0, 0, 0], ["Ir", "2d", "1/3", "2/3", 0.5], ["Al", "3g", 0.7734, 0, 0.5]], "relaxed_in": "r²SCAN", "starting_structure": "a calculated one from the Materials Project", "slab": {"atoms": 27, "thickness_A": 18.7, "surface_cell": {"a": 4.16, "b": 7.18, "gamma": 90.0}}}, "ground_state": {"method": "r²SCAN", "program": "dft", "energy_above_hull_meV_per_atom": 0, "magnetic_order": "none"}, "notes_on_the_results": {"notes": ["The remaining notes are on the crystal's structure and ground state.", "Learned potentials relaxed some other structures of this formula and put them higher, and DFT didn't calculate them, so one may still be lower."]}, "run_times": {"this_property": ["The learned potential PET-OMat, first guess at the structure, which DFT may not use (9 atoms): 7 s on 4 vCPUs (AMD EPYC).", "The learned potential PET-OMat, screening and relaxations of candidate slabs, 3 runs (at most 112 atoms): from 25 s (1 face) to 2.8 min (11 faces) on 16 vCPUs, summing to 3.7 min.", "r²SCAN relaxation in a fixed cell, 3 runs (27 atoms, cell with vacuum): from 59 s (36 k-points, 5 steps) to 83 s (27 k-points, 6 steps) on 16 vCPUs (Intel Xeon), summing to 3.7 min.", "r²SCAN single point, 3 runs (27 atoms, cell with vacuum): from 34 s (64 k-points) to 92 s (104 k-points) on 16 vCPUs (Intel Xeon), summing to 3.4 min.", "r²SCAN single point, 3 runs (9 atoms): from 41 s (1,024 k-points) to 2.2 min (1,235 k-points) on 4 vCPUs (Intel Xeon), summing to 5.0 min.", "Together these used 3.2 vCPU-hours.", "These runs were for 3 cuts of its faces together."]}}